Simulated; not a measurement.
{"formula": "NaTlGeF6", "space_group": "P312", "property": "Bader charges", "method": {"name": "r²SCAN, with Bader's analysis of the density", "program": "our DFT code", "known_error": "In our tests on over 100 crystals, our DFT code's and VASP's mean charges of an element differed by 0.01 e in the median, and by about 0.3 e at most, in perchlorates, where our DFT code's match a calculation with all the electrons."}, "notes": ["A Bader charge is not an oxidation state: in a salt it's usually smaller, and in an alloy it also counts how the atoms share the space.", "Our own script averages the atoms' charges, and gives any maximum of the density on a bond between two like atoms of a non-metal or metalloid to those atoms.", "The values leave out spin–orbit coupling.", "The remaining notes are on the crystal's structure and ground state.", "Without spin–orbit coupling, the gap in r²SCAN of a halide of Tl or Pb is typically about 10% too narrow.", "With spin–orbit coupling a gap in r²SCAN is usually too narrow, so it needn't be nearer the real one than the gap without."], "values": {"mean_charges_e": {"Na": 0.91, "Tl": 0.94, "Ge": 2.79, "F": -0.77}, "mean_basin_volumes_Å3": {"Na": 8.4, "Tl": 32.5, "Ge": 5.5, "F": 16.5}}, "structure": {"cell": {"a": 5.599, "c": 5.691}, "sites": [["Na", "1a", 0, 0, 0], ["Tl", "1d", "1/3", "2/3", 0.5], ["Ge", "1e", "2/3", "1/3", 0], ["F", "6l", 0.3961, 0.0746, 0.8184]], "relaxed_in": "r²SCAN", "starting_structure": "a calculated one from the Alexandria database"}, "ground_state": {"method": "r²SCAN", "program": "our DFT code", "energy_above_hull_meV_per_atom": 25, "magnetic_order": "none"}, "repeats": [{"of": "Bader's analysis", "report": ["The program critic2 divided VASP's r²SCAN density of our DFT code's structure among the atoms by Bader's method.", "Bader charges, in e, as each element's mean: Na +0.90, Tl +0.94, Ge +2.79 and F −0.77."]}], "notes_on_the_results": {"notes": ["The basins leave out 6% of the cell, where the density is under 0.001 electrons per bohr³."]}, "run_times": {"this_property": ["Our DFT code, r²SCAN single point with Bader charges (9 atoms, 7×7×7 k-mesh): 7 s on 4 vCPUs (AMD EPYC)."]}}